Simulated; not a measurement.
{"formula": "Tl2HgGeTe4", "space_group": "I-42m", "property": "phonon spectrum", "method": {"name": "harmonic phonons by finite displacements in r²SCAN+rVV10", "program": "The DFT code for the forces and phonopy 4.13 for the dynamical matrices, with our own scripts for the force constants, their interpolation and the sums", "known_error": "In our tests of r²SCAN on insulators without moments, the highest optical frequency at Γ, without any longitudinal shift, was typically 1.3% from the measured one (91 crystals) and the entropy at 298 K 1.2% (62), with nine in ten within about 6 and 4%, but one soft polar mode was 30% too low. Those tests had phonopy's usual interpolation, and not this one, which hasn't been tested against measurement. It's least sure for the softest sound waves, which it can make too stiff or too soft, and so for the displacements, above all in layers, chains or molecules."}, "notes": ["The force constants are from frozen waves at 4 distinct wavevectors, on a superlattice that is at least 13 Å across. The softest waves were calculated again with more k-points.", "The band gap in r²SCAN+rVV10 is too small for Born charges, so the LO–TO splitting is left out near Γ, and the top of each band of modes may be too low. So may the highest frequency, and any gap between the bands may be too wide or not be real.", "The sums over the modes are given whether or not the crystal survives to each temperature, and leave out anharmonicity and thermal expansion.", "An instability between the calculated wavevectors could be missed, as could a weak one to a uniform strain.", "The Debye temperature is that of a Debye spectrum with the same mean frequency, and can lie far from the usual one, which rests on the sound waves.", "Wavevectors q are in the reciprocal axes of the conventional cell.", "The vibrations are calculated without spin–orbit coupling, which can shift them with such heavy atoms.", "The remaining notes are on the crystal's structure and ground state.", "The ground state's two gaps alone don't show whether spin–orbit coupling has inverted the bands."], "caution": "Some of these results are doubtful; see the notes after them.", "structure": {"cell": {"a": 8.421, "c": 7.121}, "sites": [["Tl", "4c", 0, 0.5, 0], ["Hg", "2a", 0, 0, 0], ["Ge", "2b", 0, 0, 0.5], ["Te", "8i", 0.1749, 0.1749, 0.2763]], "relaxed_in": "r²SCAN+rVV10", "starting_structure": "a measured one from the Crystallography Open Database"}, "values": {"has_imaginary_modes": false, "highest_frequency_cm-1": 220, "optical_frequencies_at_gamma_cm-1": [22, 22, 28, 28, 36, 36, 46, 46, 76, 82, 83, 83, 83, 92, 92, 109, 126, 131, 211, 211, 216], "frequencies_at_zone_boundary_cm-1": {"q = (0, 0, 1)": [18, 18, 19, 32, 32, 39, 46, 46, 57, 57, 61, 63, 81, 81, 83, 86, 100, 100, 108, 122, 131, 213, 213, 218], "q = (1/2, 1/2, 0)": [18, 20, 23, 26, 33, 34, 36, 37, 54, 54, 57, 68, 76, 83, 84, 91, 95, 104, 106, 123, 130, 211, 215, 217], "q = (1/2, 0, 1/2)": [21, 22, 24, 30, 35, 39, 43, 49, 50, 53, 58, 63, 71, 78, 79, 80, 99, 102, 113, 118, 140, 211, 213, 220]}, "dispersion_cm-1": {"(ζ, 0, 0)": {"ζ = 0": [0, 0, 0, 22, 22, 28, 28, 36, 36, 46, 46, 76, 82, 83, 83, 83, 92, 92, 109, 126, 131, 211, 211, 216], "ζ = 1/4*": [11, 12, 22, 23, 24, 30, 31, 36, 38, 47, 48, 75, 81, 81, 86, 86, 93, 93, 109, 126, 131, 211, 211, 216], "ζ = 1/2*": [16, 19, 23, 27, 33, 35, 37, 42, 47, 49, 54, 72, 80, 81, 85, 86, 97, 97, 108, 124, 131, 212, 213, 217], "ζ = 3/4*": [17, 20, 20, 31, 33, 38, 44, 46, 55, 55, 59, 67, 80, 81, 84, 86, 100, 100, 108, 122, 131, 213, 213, 217], "ζ = 1": [18, 18, 19, 32, 32, 39, 46, 46, 57, 57, 61, 63, 81, 81, 83, 86, 100, 100, 108, 122, 131, 213, 213, 218]}, "(ζ, ζ, 0)": {"ζ = 0": [0, 0, 0, 22, 22, 28, 28, 36, 36, 46, 46, 76, 82, 83, 83, 83, 92, 92, 109, 126, 131, 211, 211, 216], "ζ = 1/8*": [7, 8, 17, 23, 23, 29, 30, 36, 37, 46, 48, 76, 81, 81, 85, 85, 92, 93, 109, 126, 131, 211, 211, 216], "ζ = 1/4*": [14, 14, 24, 24, 27, 32, 33, 37, 40, 48, 52, 74, 79, 81, 86, 88, 93, 96, 108, 125, 131, 211, 212, 217], "ζ = 3/8*": [17, 18, 24, 25, 32, 33, 36, 37, 49, 53, 55, 70, 77, 82, 85, 90, 94, 101, 107, 124, 130, 211, 214, 217], "ζ = 1/2": [18, 20, 23, 26, 33, 34, 36, 37, 54, 54, 57, 68, 76, 83, 84, 91, 95, 104, 106, 123, 130, 211, 215, 217]}, "(0, 0, ζ)": {"ζ = 0": [0, 0, 0, 22, 22, 28, 28, 36, 36, 46, 46, 76, 82, 83, 83, 83, 92, 92, 109, 126, 131, 211, 211, 216], "ζ = 1/4*": [12, 12, 24, 24, 29, 34, 38, 38, 40, 49, 49, 74, 74, 81, 81, 82, 95, 95, 111, 120, 138, 211, 211, 218], "ζ = 1/2*": [13, 13, 28, 28, 38, 42, 42, 47, 54, 54, 56, 65, 70, 79, 79, 80, 99, 99, 112, 118, 140, 212, 212, 220], "ζ = 3/4*": [16, 16, 28, 32, 32, 43, 46, 46, 56, 56, 58, 66, 79, 80, 80, 81, 100, 100, 110, 120, 135, 213, 213, 219], "ζ = 1": [18, 18, 19, 32, 32, 39, 46, 46, 57, 57, 61, 63, 81, 81, 83, 86, 100, 100, 108, 122, 131, 213, 213, 218]}}, "density_of_states": {"bin_width_cm-1": 20, "percent_of_modes": [5, 22, 18, 12, 14, 10, 6, 0, 0, 0, 12]}, "mean_frequency_cm-1": 83, "mean_frequency_by_element_cm-1": {"Tl": 38, "Hg": 57, "Ge": 173, "Te": 90}, "debye_temperature_of_the_mean_frequency_K": 160, "widest_gap_cm-1": 71, "branch_groups": [{"branches": 21, "range_cm-1": [0, 140], "kinetic_energy_percent": {"Te": 53, "Tl": 29, "Hg": 14}}, {"branches": 3, "range_cm-1": [211, 220], "kinetic_energy_percent": {"Ge": 74, "Te": 26}}], "zero_point_energy_meV_per_atom": 15.5, "vibrational_free_energy_meV_per_atom": {"50 K": 12, "100 K": 1, "200 K": -38, "298 K": -88, "600 K": -287, "1000 K": -612}, "vibrational_entropy_J_per_K_mol_atoms": {"50 K": 15.2, "100 K": 28.5, "200 K": 44.4, "298 K": 54.0, "600 K": 71.3, "1000 K": 84.0}, "isochoric_heat_capacity_J_per_K_mol_atoms": {"50 K": 16.4, "100 K": 21.5, "200 K": 23.9, "298 K": 24.5, "600 K": 24.8, "1000 K": 24.9}, "isochoric_specific_heat_at_298_K_J_per_g_K": 0.164, "mean_on_site_force_constant_N_per_m": {"Tl": 21, "Hg": 56, "Ge": 149, "Te": 75}, "rms_displacement_along_one_axis_at_298_K_Å": {"Tl": 0.204, "Hg": 0.186, "Ge": 0.125, "Te": 0.136}, "rms_displacement_along_one_axis_at_0_K_Å": {"Tl": 0.051, "Hg": 0.047, "Ge": 0.045, "Te": 0.044}, "rms_displacement_by_axis_at_298_K_Å": {"Tl": {"c": 0.185, "perpendicular to c": 0.213}, "Hg": {"c": 0.116, "perpendicular to c": 0.213}, "Ge": {"c": 0.109, "perpendicular to c": 0.133}, "Te": {"c": 0.137, "perpendicular to c": 0.136}}}, "ground_state": {"method": "r²SCAN+rVV10", "program": "dft", "energy_above_hull_meV_per_atom": 0, "magnetic_order": "none"}, "notes_on_the_results": {"notes": ["For the interpolation, each force constant is shared among its pair's periodic images, with weights that fall as the seventh power of their distance, and the shares are then adjusted to meet Born and Huang's conditions of rotational invariance and zero stress. That leaves the modes at the superlattice's own wavevectors as they were calculated.", "With so small a gap the electrons are smeared by 0.15 eV, as a metal's are, which can put some of them across it.", "The zone's boundary is listed only where a wave doubles the cell. The softest mode there has 53% of its kinetic energy on Tl and 37% on Hg, and moves the atoms mostly perpendicular to c. Hg moves furthest.", "The dispersion's lines are in the reciprocal axes of the conventional cell, and run from Γ up to the wave that doubles the primitive cell. A point with * is interpolated, which is least sure for the lowest branches, and can make a real mode imaginary, or an imaginary one real. Without the LO–TO splitting, its longitudinal modes may be too low at ζ = 0, and any interpolated point is less sure.", "The remaining notes are on the crystal's structure and ground state.", "In r²SCAN+rVV10, a gap as narrow as this crystal's is often half the real one, or less."]}, "run_times": {"this_property": ["r²SCAN+rVV10 single point (8 atoms, 360 k-points): 34 s on 4 vCPUs (AMD EPYC).", "r²SCAN+rVV10 single point, 49 runs: from 18 s (8 atoms, 864 k-points) to 3.1 min (16 atoms, 432 k-points) on 16 vCPUs (AMD EPYC), summing to 48 min.", "phonopy, phonon spectrum and thermal properties from given force constants (8 atoms): 2 s on 4 vCPUs (AMD EPYC).", "phonopy, phonon spectrum and thermal properties from given force constants (8 atoms): 1 s on 1 vCPU (Intel Xeon).", "phonopy, phonon density of states from given force constants (8 atoms): 1 s on 1 vCPU (Intel Xeon).", "phonopy, phonon dispersion from given force constants (8 atoms): 1 s on 1 vCPU (Intel Xeon).", "Together these used 13 vCPU-hours."]}}